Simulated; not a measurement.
{"formula": "TbCo4B4", "space_group": "P4_2/nmc", "property": "surface energy and work function", "of": {"face": "(1 0 0)", "termination": "B, with half a plane of Co at 0.40 Å and TbCo2B2 at 1.62 Å beneath it as cut"}, "method": {"name": "r²SCAN on a slab", "program": "our DFT code", "known_error": "In our r²SCAN tests on four faces of Fe and Ni, work functions were 0.25 to 1.0 eV too low, and Fe's mean surface energy matched measurement; other magnets' are untested."}, "notes": ["The slab was started in the crystal's magnetic order, and no other was tried at the face.", "The surface stress is rough: in our test on one face of a metal, it went from 0.8 to 1.9 N/m with the mesh and the thickness.", "The moments are sizes, for each element's outermost atoms, however deep those lie. Each is within a sphere whose radius is about 0.4 of its atom's shortest bond, so a change in that bond at the face changes the value by that alone.", "The cut isn't flat, but goes round some atoms.", "The cut breaks 23.1 Co–B (2.08 to 2.12 Å), 23.1 Tb–B (2.86 to 2.88 Å), 23.1 Tb–Co (2.94 to 2.97 Å), 5.8 B–B (1.75 Å) and 5.8 Co–Co (2.55 Å) bonds per nm², for the two new faces together.", "The slab is bare and stoichiometric. A learned potential (PET-OMat) chose its cut and starting positions, from which r²SCAN relaxed it. A reconstruction may have been missed, and no other thickness was tried.", "The remaining notes are on the crystal's structure and ground state.", "A real form can lie above another if it is made at high pressure or temperature. DFT can also misrank two forms, as r²SCAN puts rutile above anatase, and hcp Co above bcc.", "Tb is calculated as trivalent, with its 4f electrons held in the core, so their moment and levels are left out. Its PAW file is pslibrary's, regenerated with an added f projector that was set by agreement with VASP.", "r²SCAN puts the magnetic metals Cr, Fe and Co too low in energy beside many of their compounds, so one that has been made can seem unstable, most of all where that element is among its competing phases.", "r²SCAN can give a metal moments that are too large, or that the real one lacks, and can choose the wrong order."], "caution": "Some of these results are doubtful; see the notes after them.", "values": {"surface_energy_J_per_m2": 2.84, "work_function_eV": 4.44, "tensile_surface_stress_averaged_over_directions_N_per_m": 1.0, "outer_atoms_move_out_from_slab_middle_A": {"B": -0.39}, "moment_within_spheres_of_topmost_atoms_μB": {"Co": 1.21}, "their_moment_within_spheres_in_the_crystal_μB": {"Co": 0.6}}, "structure": {"origin_choice": 2, "cell": {"a": 4.998, "c": 6.935}, "sites": [["Tb", "2a", 0.75, 0.25, 0.75], ["Co", "8g", 0.25, 0.5045, 0.6158], ["B", "8g", 0.25, 0.0745, 0.9097]], "relaxed_in": "r²SCAN", "starting_structure": "a calculated one from the Materials Project", "slab": {"atoms": 108, "thickness_A": 15.0, "surface_cell": {"a": 8.51, "b": 8.58, "gamma": 108.5}}}, "ground_state": {"method": "r²SCAN", "program": "our DFT code", "energy_above_hull_meV_per_atom": 16, "magnetic_order_without_4f_moments": "antiferromagnetic", "kind_of_order_is_decided_in_this_method": false}, "notes_on_the_results": {"notes": ["Those differ slightly, which adds to the error of any difference between the runs, and can by itself fail a check.", "The remaining notes are on the crystal's structure and ground state.", "The crystal lies 16 meV per atom above another structure of this formula, one built by analogy with a form of SmCo₄B₄, in space group P4_2/n.", "The magnetic order is undecided, since the lowest states are too close to rank with confidence.", "In its magnetic order, a distortion strains the crystal by up to 0.4% and shifts atoms by up to 0.04 Å, which is averaged out in the structure that is given."]}, "run_times": {"this_property": ["The learned potential PET-OMat, first guess at the structure, which DFT may not use (36 atoms): 16 s on 4 vCPUs (AMD EPYC).", "The learned potential PET-OMat, screening and relaxations of candidate slabs, 5 runs: from 9 s (at most 96 atoms) to 3.8 min (at most 138 atoms, 4 faces) on 16 vCPUs, summing to 8.2 min.", "Our DFT code, r²SCAN relaxation in a fixed cell, 4 runs (spin-polarised, cell with vacuum): from 4.6 min (72 atoms, 32 k-points, 8 steps) to 7.2 min (72 atoms, 40 k-points, 6 steps) on 16 vCPUs, summing to 24 min.", "Our DFT code, r²SCAN single point, 8 runs (spin-polarised): from 2.1 min (36 atoms, 693 k-points) to 13 min (72 atoms, 66 k-points, cell with vacuum) on 16 vCPUs (AMD EPYC), summing to 46 min.", "Our DFT code, r²SCAN relaxation in a fixed cell (72 atoms, 40 k-points, spin-polarised, cell with vacuum, 7 steps): 67 min on 16 vCPUs (AMD EPYC).", "Together these used 39 vCPU-hours.", "These runs were for 5 cuts of its faces together."]}}